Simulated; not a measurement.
{"formula": "Ti4AuGaN2", "space_group": "P-6m2", "property": "Bader charges", "method": {"name": "r²SCAN, with Bader's analysis of the density", "program": "our DFT code", "known_error": "In our tests on over 100 crystals, our DFT code's and VASP's mean charges of an element differed by 0.01 e in the median, and by about 0.3 e at most, in perchlorates, where our DFT code's match a calculation with all the electrons."}, "notes": ["Sites are numbered by element in the order of the structure's list, and are given only where an element's atoms differ by 0.05 e or more.", "A Bader charge is not an oxidation state: in a salt it's usually smaller, and in an alloy it also counts how the atoms share the space.", "Our own script averages the atoms' charges, and gives any maximum of the density on a bond between two like atoms of a non-metal or metalloid to those atoms.", "Electrons between the atoms, as in an electride, count as an atom's unless the density has a maximum there.", "The values leave out spin–orbit coupling."], "values": {"mean_charges_e": {"Ti": 1.51, "Au": -1.19, "Ga": -1.0, "N": -1.91}, "charges_of_unlike_sites_e": {"Ti1": 1.44, "Ti2": 1.57}, "mean_basin_volumes_Å3": {"Ti": 9.6, "Au": 23.1, "Ga": 20.9, "N": 11.3}}, "structure": {"cell": {"a": 3.011, "c": 13.362}, "sites": [["Ti", "2g", 0, 0, 0.3388], ["Ti", "2h", "1/3", "2/3", 0.1683], ["Au", "1a", 0, 0, 0], ["Ga", "1d", "1/3", "2/3", 0.5], ["N", "2i", "2/3", "1/3", 0.2527]], "relaxed_in": "r²SCAN", "starting_structure": "a calculated one from the Open Quantum Materials Database"}, "ground_state": {"method": "r²SCAN", "program": "our DFT code", "energy_above_hull_meV_per_atom": 18, "magnetic_order": "none"}, "run_times": {"this_property": ["Our DFT code, r²SCAN single point with Bader charges (8 atoms, 1,024 k-points): 36 s on 4 vCPUs (AMD EPYC)."]}}